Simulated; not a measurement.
{"material": "amorphous Ge₃₆Si₂₇Te₃₇", "nominal_atomic_percent": {"Ge": 36.0, "Si": 27.0, "Te": 37.0}, "how_its_cells_were_made": "A learned potential (a NEP) cooled 6 melts of about 100 atoms (starting temperature 1200 K) at 0.7 K/ps, under 0.3 GPa, and another, PET-MAD, annealed them. VASP, in r²SCAN+rVV10 without spin, then relaxed each glass's atoms and volume at 0 K. The melts were cooled under a load, which was chosen to bring six trial glasses near their measured densities. So fast a quench leaves more disorder than a real glass has, and the composition may really crystallise or unmix.", "cell": "Number 3 of 6. One cell's values scatter about the glass's.", "atoms_in_the_cell": {"Ge": 36, "Si": 27, "Te": 37}, "structure": {"method": "A learned potential's quench, last relaxed in r²SCAN+rVV10 by our DFT code.", "cubic_cell_side_angstrom": 14.124, "positions_angstrom": {"Ge": [[4.07, 3.71, 7.62], [2.08, 8.03, 10.97], [5.25, 11.49, 12.18], [11.11, 5.11, 6.63], [3.61, 13.93, 1.27], [13.69, 11.31, 0.06], [11.73, 0.02, 0.94], [11.67, 8.98, 7.92], [8.47, 2.47, 8.9], [9.07, 5.52, 13.68], [10.26, 4.65, 11.73], [4.83, 5.37, 11.54], [13.84, 6.45, 0.56], [11.49, 8.27, 4.26], [7.5, 12.14, 3.84], [1.26, 12.06, 7.59], [4.65, 10.61, 3.28], [9.18, 4.29, 5.32], [6.69, 4.76, 2.33], [1.1, 12.77, 12.7], [11.55, 8.79, 11.93], [5.67, 12.81, 0.18], [11.43, 6.56, 10.66], [6.38, 3.62, 12.1], [7.45, 3.7, 6.98], [5.49, 2.49, 5.91], [5.07, 0.61, 9.9], [2.52, 7.28, 6.2], [4.9, 12.17, 6.55], [10.15, 5.58, 1.7], [5.84, 7.3, 12.75], [5.02, 4.23, 4.12], [10.54, 6.84, 8.36], [3.16, 5.75, 1.2], [13.39, 10.44, 2.51], [14.0, 3.19, 13.48]], "Si": [[8.61, 5.74, 3.48], [10.6, 1.99, 0.23], [8.3, 1.76, 0.39], [11.69, 2.82, 12.46], [10.48, 13.26, 11.33], [0.2, 4.05, 8.56], [7.36, 0.39, 9.22], [7.19, 0.17, 13.12], [11.87, 12.17, 9.77], [11.4, 12.33, 7.48], [3.28, 1.79, 8.8], [11.13, 0.89, 4.91], [10.76, 1.8, 8.69], [5.5, 1.42, 12.08], [7.19, 5.41, 8.75], [13.38, 11.8, 6.29], [7.37, 3.91, 0.13], [11.09, 3.42, 1.99], [9.93, 2.55, 3.86], [8.17, 4.15, 10.54], [10.32, 0.19, 6.99], [4.85, 5.53, 9.12], [12.5, 9.94, 9.98], [12.3, 3.23, 7.57], [8.16, 13.35, 11.15], [11.6, 1.12, 10.81], [11.79, 13.42, 3.28]], "Te": [[3.27, 1.44, 13.15], [8.75, 8.09, 4.17], [13.71, 13.91, 10.18], [2.49, 5.46, 12.74], [10.76, 12.11, 13.66], [3.21, 3.43, 2.42], [4.92, 6.72, 5.03], [0.08, 12.75, 3.94], [13.9, 6.3, 9.66], [7.54, 10.9, 11.03], [4.94, 13.27, 3.99], [6.86, 10.83, 1.45], [3.89, 12.43, 10.16], [14.03, 8.81, 13.06], [0.1, 0.57, 0.28], [5.5, 6.98, 1.32], [2.39, 11.5, 0.85], [13.56, 3.73, 2.06], [10.74, 11.17, 3.06], [2.78, 10.55, 6.08], [3.86, 7.8, 8.62], [8.38, 7.91, 12.83], [13.66, 9.29, 6.21], [7.85, 1.38, 2.89], [7.85, 13.7, 6.87], [12.81, 5.98, 4.92], [1.5, 2.78, 10.36], [2.46, 0.32, 6.95], [4.0, 9.23, 12.87], [0.88, 10.45, 9.84], [6.37, 10.16, 5.4], [8.06, 7.71, 8.35], [1.51, 7.4, 2.32], [11.65, 7.68, 1.53], [1.78, 4.46, 6.56], [13.32, 1.9, 5.64], [9.71, 10.52, 7.17]]}}, "density": {"method": "The volume that VASP's r²SCAN+rVV10 gave after the learned potential's quench.", "known_error": "It was about 4% under the measured density in 32 chalcogenide glasses and films.", "g_per_cm3": 4.77}, "thermal_conductivity": {"method": "Calculated by the harmonic theory of Allen and Feldman, in r²SCAN+rVV10 without spin, by our plane-wave PAW DFT code. That relaxed the cell's atoms again at its volume, to 0.003 eV/Å, and found its force constants by perturbation theory, at 300 eV and Γ. They were interpolated to 4×4×4 wavevectors. The long-ranged forces of the Born charges are left out in this cell, where the filled and empty levels at that k-point, which may be a defect's, lie within 0.5 eV, and the levels there are smeared by 0.05 eV. A mode's diffusivity sums its couplings to the others by the heat flux, and we gave that sum's delta function a Gaussian's standard deviation of 0.46 meV, which is four spacings of the lower half of the modes. The modes have Bose–Einstein statistics, and the structure is frozen at every temperature. Anharmonicity, the long free paths of sound waves, any electrons' heat and a film's interfaces are left out.", "known_error": "It usually reads low, and it failed its check on changes. For about 35 chalcogenide glasses and films at room temperature, it gave a median of about 0.75 of the measured value, and 0.6 to 1.15 for eight in ten. Most bulk selenides read about 0.7, as did Ge₂Sb₂Te₅, the best-measured film, while one laboratory's films and two Te-rich glasses mostly read high. It followed the changes among bulk Ge–Ga–Se glasses, but among like tellurides it did worse than assuming none. Other temperatures are unchecked, and many such glasses soften or crystallise below 600 K.", "at_300_k_w_per_m_k": 0.178, "along_x_y_and_z_at_300_k_w_per_m_k": [0.164, 0.174, 0.195], "by_temperature_w_per_m_k": {"100 K": 0.156, "150 K": 0.168, "200 K": 0.173, "250 K": 0.176, "300 K": 0.178, "400 K": 0.18, "500 K": 0.18, "600 K": 0.181}}, "run_times": ["r²SCAN+rVV10 relaxation, perturbation theory and Allen–Feldman sums in our DFT code (100 atoms): 789 s on 16 vCPUs (AMD EPYC)."]}